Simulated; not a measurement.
{"film": "amorphous InGaZnO₄ (cooled at 3 K/ps)", "defect": "a proton", "series": "Protons in whole cells of amorphous In–Ga–Zn oxides, from film to film", "method": "Plane-wave PAW DFT in our DFT code, at the one k-point (¼, ¼, ¼) and at the film's own fixed lattice. r²SCAN found the structures, with the middle of a smooth cutoff at 330 eV in the searches and then at 540 eV. HSE06, DD-PBE0 and HISS are single points at those structures, at 510 eV. DD-PBE0 has 1/ε∞ = 0.275 of exact exchange, by the film's calculated ε∞, and HISS is a double range-separated hybrid. An even number of electrons was relaxed without spin, and then tested for a lower magnetic state in r²SCAN, but not in the hybrids. \"HSE06, relaxed\" has each structure converged again in HSE06. The search alone was at the k-point (½, ½, ½). A site is named by the metals about its O in the perfect film. The proton was relaxed from three starts on every O, and from more on the lower ones, with no anneal of the film. The hydride was relaxed in holes throughout the cell, and again about the lowest. A minimum or a hop wasn't kept if its atoms that move over 0.5 Å are 20 or more, and form a chain across the cell, and so join their own images. A glass can relax for good when it's disturbed. So at low or limiting minima the defect was undone and the film relaxed, and any gain of over 0.05 eV was added back there, and at each minimum that is nearer to that film than to the first. That test can miss a gain, so a low site may still owe some of its depth to one. It can also find a gain that a form hadn't taken, which puts that form too high. At −1, H was also searched throughout the cell as a hydroxyl beside two electrons that metals trap, mostly by drawing two metals together as the O between them made way. That search was at (¼, ¼, ¼), and passed over any form whose undoing left the glass itself lower. Each such form has its own correction for images. It had no hops, so how fast it arises is unknown. Hops between those minima were then tried in rounds, the likeliest to carry the flow first, by nudged elastic bands or from guessed saddles, and each saddle was converged and relaxed down both sides. It gets the lesser of their gains, and lies no lower than either. A converged elastic band also joins its own ends, at its top, and a low one that failed to was run longer, with twice the images. A band can step over a narrow saddle or a gain, or pass through a minimum or a hop that spans the cell, and so may join its ends too low. The search paired only minima whose O lie within 3.5 Å in the perfect film, and tried at most two hops between two O. But the film can shift two O together, so a last stage also allowed pairs whose O lie further apart, and any hop that was guessed to be low. It tried those that were likely to lower the way across, in up to six rounds. The long-range barrier is the top of the lowest way that was found from a site to its own periodic image, over the cell's lowest site, without the zero-point energy. The diffusivity D is that of one defect in equilibrium on the whole periodic network, as the mean of three axes. The search aims at the lowest way in any direction, so D is often that of one channel, which repeats from cell to cell. Rates are from harmonic transition-state theory with quantum modes and no thermal expansion, times Skodje and Truhlar's tunnelling factor for a parabolic barrier. A prefactor is one saddle's rate divided by exp(−barrier/kT), so it includes the zero-point energy, which the barrier leaves out. Every method's rate has r²SCAN's prefactor, in which any other mode within 15 cm⁻¹ of zero counts as 15. The modes are the whole cell's, at the search's settings. A site's share of the time includes its vibrations' free energy, and a rate from the lowest site counts only for that site's share. Only the sites and saddles that matter most were converged at 540 eV, and have their own hybrids and modes. The rest keep the search's energies, moved as those moved on average, though a hybrid can reorder them by a few tenths of an eV. A linear fit of ours, of the hybrids' energies to interatomic distances, then picked any further minima of charge +1 that a hybrid might put under the lowest, and up to three of those were converged too. One was passed over if it lay in another relaxed film, or if its own or a neighbour's undoing showed a gain in r²SCAN, or by that fit one of over half its depth in a hybrid. No value is the fit's. It also picked saddles to converge, where their assumed heights made a hybrid's way across seem too low or too high. A step's free energy is never taken as lower than that of either end. Where unconverged minima more than halved D in that way, the weightiest were converged too. A missed hop would make D too low, and a missed deeper site too high. A real film also has rarer and deeper sites than one cell, and other defects that trap, so fewer defects should move more slowly there. A formation energy has the Fermi level at the same method's conduction edge, with the atoms at rest, counts O from ½O₂ and H from ½H₂, and has Kumagai and Oba's correction for a charge's images, as the mean over the cell's converged structures at that charge. The level is the Fermi level at which the lowest forms that were found at the two charges tie, wherever they lie in the cell. It's counted from that edge, so one in the gap is negative. D at the edge is for the Fermi level at the conduction edge, if the proton freely becomes the cell's lowest hydride or, where that was searched, its lowest hydroxyl beside two trapped electrons, which are assumed not to move. It counts H's own three modes in each. A hydride can in fact hop, which may raise it by several decades where the (+1/−1) level is in the gap, while a lower form at −1 would lower it. In, Ga and Zn count as bonded to O within 2.65, 2.35 and 2.5 Å, and to H within 2.45, 2.2 and 2.25. A bond to O is broken or made if it passes that by 0.15 Å on both sides.", "film's_making": "The film is modelled by 8 cubic, periodic and stoichiometric cells of 168 atoms, with no surface and no hydrogen of their own. A learned potential cooled each from a melt, at 3 K/ps from 1,900 to 700 K, at no pressure. r²SCAN relaxed the cells to zero pressure, though a cube keeps a shear stress of about 1 GPa, and aged them: it put a vacancy (neutral, and +2) or a proton at each O, or a hydride beside each metal atom, relaxed, undid that and relaxed again, and kept any form that was over 0.04 eV lower with no O–O or metal–metal bond. A wider search can still find lower ones. A sputtered or ALD film isn't made so, and its structure may differ.", "known_errors": "In six cells of different compositions, r²SCAN's search went on with more starts at every O and about 70% more hops, but within its limits on which minima it pairs. That moved the barrier by at most 0.04 eV (3%), and D at 300 °C by at most 0.4 of a decade. An anneal by a learned potential, of 32 ps at up to 900 K, then led to a deeper site in two, by 0.12 and 0.18 eV (9 and 15% of the barrier, and about a decade in D), or in all six, by up to 0.5, if changes that span the cell count. In 14 cells the lowest site and the two weightiest saddles were converged again in a cell eight times as large, in r²SCAN at the lower cutoff and with no new search. The heights of 27 saddles moved by 0.12 eV (root mean square; 9% of the mean barrier), and by up to 0.3, while 1 didn't converge. None of those cells was of lowered density. Some of a site's depth in a hybrid may be a gain of the film's that r²SCAN lacks. The remaining tests were of single hops in such films. At the full cutoff and with opposite finite differences, 12 hops' r²SCAN prefactors moved by 0.08 of a decade (root mean square; 20%), but the harmonic approximation itself wasn't tested. At the same structures, 31 r²SCAN barriers differed in VASP by 0.05 eV (root mean square; 6%). Against the RPA at the same structures, 36 barriers of defects with H were on average 12% lower in r²SCAN, and 7 to 8% in HSE06 and DD-PBE0, while HISS's scattered by 12%. For 24 of bare vacancies, the root mean square difference was 5% in HSE06 and DD-PBE0, 10% in r²SCAN and 14% in HISS.", "lab_check": "For H⁺ in crystalline In₂O₃, HSE06's diffusivity at 450 °C was 6 times the measured one, within our bar of 30 times, but its activation energy was 44% (0.21 eV) too high, which misses our bar of 25%. In amorphous InGaZnO₄, HSE06's diffusivity (a geometric mean of eight cells) was off from four measured ones by a factor of 12 (from the logarithms' root mean square), within the bar of 30, being about 12 times too low at 100 °C and 19 times too high at 400. Its activation energy was 54% (0.44 eV) over the slope through those four, which misses the bar of 25%, and the other methods' were 46 to 68% over. The search was widened after the first comparison, in which HSE06 had a factor of 14 and 61%. The four are from one study, by way of a later paper's figure, of films rich in H whose ratio we took to be 1:1:1, and don't lie on one line: deuterium's slope up to 200 °C is 0.89 eV, and H's from 300 °C is 1.29. In crystalline ZnO, where we set no bar as measured slopes disagree, HSE06's diffusivity at 300 °C was about 85 times two measured ones, which traps may lower. Models of films' anneals and transistors' drift that were built on like calculations have missed their tests against measurements.", "cell": {"name": "cell 6", "atoms": "In24 Ga24 Zn24 O96", "side_Å": 12.9, "film's_density_g/cm³": 5.88, "defects_per_cm³": "5e+20"}, "search": "432 relaxations and 391 tried hops (31 of them in the last stage) gave 334 minima and 295 saddles that were kept. Of those, 4 sites and 16 tops were converged at 540 eV and kept, which in r²SCAN at 300 °C have 99% of the defect's time and 84% of the resistance. The main ones are given.", "lowest_sites": [{"site": "O 79 (GaZn2)", "hydrogen": [{"nearest_O_Å": 0.984, "next_O_Å": 1.95, "between_those_O_Å": 2.92, "nearest_O's_metals": "Ga at 1.84 Å (4 O), Zn at 2.02 Å (5 O)", "Bader_charge_e": 0.63}], "film's_change": {"furthest_move": "Zn by 1.83 Å", "move_over_0.5_Å": "2 Zn, 1 O and 1 In", "bonds_broken": "2 Zn–O", "bonds_made": "3 Zn–O"}, "over_the_lowest_eV": {"r²SCAN": 0.0, "HSE06": 0.04, "DD-PBE0": 0.07, "HISS": 0.25, "HSE06, relaxed": 0.05}, "share_of_the_defect's_time_in_r²SCAN": {"100 °C": "94%", "400 °C": "73%"}}, {"site": "O 79 (GaZn2)", "hydrogen": [{"nearest_O_Å": 0.984, "next_O_Å": 1.85, "between_those_O_Å": 2.73, "nearest_O's_metals": "Ga at 1.85 Å (4 O), Zn at 2.04 Å (4 O)", "Bader_charge_e": 0.62}], "film's_change": {"furthest_move": "Zn by 1.51 Å", "move_over_0.5_Å": "1 Zn, 4 O and 1 In", "bonds_broken": "1 In–O and 2 Zn–O", "bonds_made": "2 Zn–O"}, "over_the_lowest_eV": {"r²SCAN": 0.08, "HSE06": 0.0, "DD-PBE0": 0.0, "HISS": 0.0, "HSE06, relaxed": 0.0}, "share_of_the_defect's_time_in_r²SCAN": {"100 °C": "4%", "400 °C": "14%"}}], "lowest_way_across_in_r²SCAN": {"steps": 18, "sites": "O 145 (In3Zn), O 79 (GaZn2), O 155 (InZn3), O 114 (InGaZn), O 146 (In2Ga), O 96 (In2Ga2), O 145 (In3Zn)"}, "limiting_steps": [{"step": "the proton turns on its O", "top": "a saddle", "sites": ["In3Zn"], "H_moves_Å": 2.47, "film's_change": {"furthest_move": "O by 0.63 Å", "move_over_0.5_Å": "2 O", "bonds_made": "1 In–O"}, "hydrogen": [{"nearest_O_Å": 0.981, "next_O_Å": 1.84, "between_those_O_Å": 2.72, "nearest_O's_metals": "Zn at 2.09 Å (5 O), In at 2.20 Å (6 O), In at 2.28 Å (5 O)", "Bader_charge_e": 0.57}], "atoms_within_3.5_Å_of_the_moving_H_xyz": "H 0.00 0.00 0.00; O -0.62 -0.12 -0.75; O 0.31 -0.03 1.81; In -1.45 -1.12 1.13; In 1.08 0.86 -1.73; O 1.93 -0.99 -0.44; Ga 1.84 -0.99 1.39; O 1.55 2.25 -0.26; O -2.83 0.39 0.65; Zn -1.04 -1.15 -2.52; O -1.07 -3.11 0.48; In 0.05 3.17 1.04; O -0.32 2.38 -2.39", "imaginary_wavenumber_cm⁻¹": 308, "over_the_lowest_site_eV": {"r²SCAN": 1.34, "HSE06": 1.37, "DD-PBE0": 1.41, "HISS": 1.58, "HSE06, relaxed": 1.39}, "prefactor_from_r²SCAN's_lowest_site_THz": {"100 °C": 29.0, "200 °C": 28.0, "300 °C": 28.0, "400 °C": 28.0}, "share_of_the_network's_resistance_in_r²SCAN": {"100 °C": "37%", "400 °C": "17%"}}, {"step": "the film rearranges about the defect", "top": "a saddle", "sites": ["InGaZn"], "H_moves_Å": 0.36, "film's_change": {"furthest_move": "Zn by 1.60 Å", "move_over_0.5_Å": "2 Zn", "bonds_broken": "1 Zn–O", "bonds_made": "3 Zn–O"}, "hydrogen": [{"nearest_O_Å": 0.98, "next_O_Å": 1.86, "between_those_O_Å": 2.84, "nearest_O's_metals": "Ga at 1.85 Å (4 O), In at 2.20 Å (6 O)", "Bader_charge_e": 0.58}], "atoms_within_3.5_Å_of_the_moving_H_xyz": "H 0.00 0.00 0.00; O -0.14 -0.97 0.03; O 0.42 1.80 0.23; Zn -0.77 1.02 1.90; Ga 1.48 -1.75 0.48; Zn 0.57 1.59 -1.67; In -1.59 -1.23 -1.61; Zn 2.13 1.12 0.99; O -0.38 0.16 -2.69; O 1.01 0.36 2.56; O 2.75 -0.47 0.07; O -2.84 0.28 -0.87; O -2.45 0.12 2.16", "imaginary_wavenumber_cm⁻¹": 52, "over_the_lowest_site_eV": {"r²SCAN": 1.17, "HSE06": 1.21, "DD-PBE0": 1.24, "HISS": 1.38, "HSE06, relaxed": 1.23}, "prefactor_from_r²SCAN's_lowest_site_THz": {"100 °C": 2.6, "200 °C": 3.0, "300 °C": 3.2, "400 °C": 3.4}, "share_of_the_network's_resistance_in_r²SCAN": {"100 °C": "12%", "400 °C": "36%"}}, {"step": "the proton moves to another O", "top": "a saddle", "sites": ["InGaZn2", "In3Zn"], "H_moves_Å": 2.88, "film's_change": {"furthest_move": "In by 1.07 Å", "move_over_0.5_Å": "1 In and 1 Ga", "bonds_broken": "3 In–O and 1 Ga–O", "bonds_made": "1 In–O and 1 Ga–O"}, "hydrogen": [{"nearest_O_Å": 1.234, "next_O_Å": 1.25, "between_those_O_Å": 2.44, "nearest_O's_metals": "Zn at 2.07 Å (3 O), In at 2.20 Å (6 O), In at 2.23 Å (5 O)", "Bader_charge_e": 0.62}], "atoms_within_3.5_Å_of_the_moving_H_xyz": "H 0.00 0.00 0.00; O 1.02 0.60 0.35; O -0.75 -0.96 -0.25; Zn 1.65 -0.03 -1.52; Zn 0.92 -2.26 0.23; O -0.82 1.94 -1.39; In 0.66 0.28 2.53; Ga -1.05 -1.96 -1.83; O 0.94 -1.82 2.05; O -0.77 1.80 2.15; O 2.19 -1.74 -1.25; In -2.66 -1.27 0.89; In -0.99 3.04 0.39; O -3.13 0.86 0.85; In 2.70 2.01 0.15; O 2.18 1.64 -2.11", "imaginary_wavenumber_cm⁻¹": 1147, "over_the_lowest_site_eV": {"r²SCAN": 1.52, "HSE06": 1.65, "DD-PBE0": 1.71, "HISS": 1.96, "HSE06, relaxed": 1.67}, "prefactor_from_r²SCAN's_lowest_site_THz": {"100 °C": 7700.0, "200 °C": 2300.0, "300 °C": 1100.0, "400 °C": 720.0}, "share_of_the_network's_resistance_in_r²SCAN": {"100 °C": "36%", "400 °C": "14%"}}, {"step": "the film rearranges about the defect", "top": "a saddle", "sites": ["In3Zn"], "H_moves_Å": 0.28, "film's_change": {"furthest_move": "Zn by 2.23 Å", "move_over_0.5_Å": "1 Zn, 1 In and 2 O", "bonds_broken": "2 In–O, 1 Ga–O and 2 Zn–O", "bonds_made": "3 In–O, 1 Ga–O and 3 Zn–O"}, "hydrogen": [{"nearest_O_Å": 0.969, "next_O_Å": 1.94, "between_those_O_Å": 2.58, "nearest_O's_metals": "Zn at 1.96 Å (3 O), In at 2.13 Å (5 O), In at 2.33 Å (5 O)", "Bader_charge_e": 0.57}], "atoms_within_3.5_Å_of_the_moving_H_xyz": "H 0.00 0.00 0.00; O 0.46 -0.80 -0.30; O -1.62 -0.11 1.06; O 0.10 1.82 -1.41; Zn -0.86 -1.52 -1.56; In -0.25 -1.62 1.76; In -1.89 1.42 -0.59; In 2.22 0.13 -1.07; O -1.58 0.02 -2.34; O 1.43 -0.51 2.45; O 2.59 1.69 0.27; O -0.88 3.04 0.65; In 1.07 2.65 1.63; Ga -0.15 0.87 -3.19; O 3.04 -1.58 0.16", "imaginary_wavenumber_cm⁻¹": 61, "over_the_lowest_site_eV": {"r²SCAN": 1.28, "HSE06": 1.29, "DD-PBE0": 1.32, "HISS": 1.44, "HSE06, relaxed": 1.31}, "prefactor_from_r²SCAN's_lowest_site_THz": {"100 °C": 1.1, "200 °C": 1.4, "300 °C": 1.5, "400 °C": 1.7}, "share_of_the_network's_resistance_in_r²SCAN": {"100 °C": "10%", "400 °C": "3%"}, "sets_the_barrier_in": ["r²SCAN", "HSE06", "HSE06, relaxed"]}, {"step": "the proton moves to another O", "top": "a saddle", "sites": ["InGaZn", "In2Ga"], "H_moves_Å": 1.69, "film's_change": {"furthest_move": "Zn by 0.64 Å", "move_over_0.5_Å": "1 Zn and 1 O", "bonds_broken": "1 Ga–O and 1 Zn–O", "bonds_made": "1 Zn–O"}, "hydrogen": [{"nearest_O_Å": 1.194, "next_O_Å": 1.25, "between_those_O_Å": 2.44, "nearest_O's_metals": "Ga at 1.84 Å (4 O), In at 2.18 Å (6 O)", "Bader_charge_e": 0.59}], "atoms_within_3.5_Å_of_the_moving_H_xyz": "H 0.00 0.00 0.00; O 0.16 1.18 -0.04; O -0.05 -1.24 -0.07; Ga 1.93 0.83 0.34; Ga -1.81 -1.33 0.48; In -1.22 1.32 -1.72; O 2.33 -0.62 -0.83; O -2.58 0.12 -0.44; O 2.01 -0.16 1.90; Ga 1.17 -1.22 -2.22; In 1.86 -2.17 0.73; O 0.07 0.00 -2.97; O -1.90 -1.09 2.27; In 0.01 -1.08 3.15", "imaginary_wavenumber_cm⁻¹": 699, "over_the_lowest_site_eV": {"r²SCAN": 1.2, "HSE06": 1.29, "DD-PBE0": 1.35, "HISS": 1.63, "HSE06, relaxed": 1.29}, "prefactor_from_r²SCAN's_lowest_site_THz": {"100 °C": 16000.0, "200 °C": 7100.0, "300 °C": 4300.0, "400 °C": 3100.0}, "share_of_the_network's_resistance_in_r²SCAN": {"100 °C": "0%", "400 °C": "0%"}, "sets_the_barrier_in": ["DD-PBE0", "HISS"]}], "long-range_barrier_eV": {"r²SCAN": 1.28, "HSE06": 1.29, "DD-PBE0": 1.35, "HISS": 1.63, "HSE06, relaxed": 1.31}, "its_range_across_methods": {"eV": 0.35, "percent_of_their_mean": 26}, "that_barrier_plus_the_lowest_site's_formation_energy_eV": {"r²SCAN": -0.06, "HSE06": 0.06, "DD-PBE0": 0.46, "HISS": 0.46, "HSE06, relaxed": 0.09}, "level_(+1/−1)_between_the_lowest_forms,_with_H⁻_alone_at_−1,_from_the_conduction_edge_eV": {"r²SCAN": 1.17, "HSE06": 1.04, "DD-PBE0": 0.66, "HISS": 0.8, "HSE06, relaxed": 1.01}, "that_level_with_the_lower_of_H⁻_and_a_hydroxyl_beside_two_trapped_electrons_eV": {"r²SCAN": 0.9, "HSE06": 0.71, "DD-PBE0": 0.34, "HISS": 0.52, "HSE06, relaxed": 0.67}, "methods_agree_on_that_one's_sign": true, "note_on_it": "In r²SCAN it rests on a shallow trap, whose electrons the band may take in a larger cell.", "diffusivity": {"100 °C": {"log10_of_D_in_cm²/s": {"r²SCAN": -18.6, "HSE06": -19.2, "DD-PBE0": -19.5, "HISS": -21.3, "HSE06, relaxed": -19.3}, "range_in_decades": 2.6, "log10_of_D_at_the_edge": "the same", "proton's_over_deuteron's_in_r²SCAN": 1.8}, "200 °C": {"log10_of_D_in_cm²/s": {"r²SCAN": -14.9, "HSE06": -15.4, "DD-PBE0": -15.7, "HISS": -17.1, "HSE06, relaxed": -15.6}, "range_in_decades": 2.2, "log10_of_D_at_the_edge": "the same", "proton's_over_deuteron's_in_r²SCAN": 1.5}, "300 °C": {"log10_of_D_in_cm²/s": {"r²SCAN": -12.6, "HSE06": -13.0, "DD-PBE0": -13.2, "HISS": -14.4, "HSE06, relaxed": -13.1}, "range_in_decades": 1.9, "log10_of_D_at_the_edge": "the same", "proton's_over_deuteron's_in_r²SCAN": 1.4}, "400 °C": {"log10_of_D_in_cm²/s": {"r²SCAN": -10.9, "HSE06": -11.3, "DD-PBE0": -11.5, "HISS": -12.5, "HSE06, relaxed": -11.4}, "range_in_decades": 1.6, "log10_of_D_at_the_edge": "the same", "proton's_over_deuteron's_in_r²SCAN": 1.3}}, "Arrhenius_fit_of_D": {"activation_energy_eV": {"r²SCAN": 1.28, "HSE06": 1.3, "DD-PBE0": 1.33, "HISS": 1.46, "HSE06, relaxed": 1.31}, "log10_of_D0_in_cm²/s": {"r²SCAN": -1.3, "HSE06": -1.6, "DD-PBE0": -1.6, "HISS": -1.6, "HSE06, relaxed": -1.6}}, "notes": ["The defect was undone at 94 minima of charge +1, and the film gained under 0.05 eV at each.", "The last stage ended with some hops still worth trying."], "run_times": ["rough r²SCAN relaxations of a search, in our DFT code, 76 runs (168 atoms): 52 to 216 s each on 4 vCPUs (AMD EPYC, Intel Xeon).", "rough r²SCAN searches for saddles, from guesses or nudged elastic bands, with their descents, in our DFT code, 120 runs (169 atoms): 584 to 4,816 s each on 4 vCPUs (AMD EPYC, Intel Xeon).", "rough r²SCAN nudged elastic bands with twice the images, and their saddles and descents, in our DFT code (169 atoms): 1,244 s on 8 vCPUs (AMD EPYC).", "rough r²SCAN searches for saddles, from guesses or nudged elastic bands, with their descents, in our DFT code, 31 runs (169 atoms): 73 to 986 s each on 8 vCPUs (AMD EPYC, Intel Xeon).", "rough r²SCAN relaxations of a search, in our DFT code, 24 runs (168 atoms): 26 to 221 s each on 8 vCPUs (AMD EPYC, Intel Xeon).", "r²SCAN relaxation and single point, in our DFT code, 4 runs (169 atoms): 14 to 19 s each on one H200.", "single points in HSE06, DD-PBE0, HISS, with the search for lower states, in our DFT code, 15 runs (169 atoms): 37 to 62 s each on one H200.", "HSE06 relaxation and single point, in our DFT code, 4 runs (169 atoms): 22 to 33 s each on one H200.", "the whole cell's rough r²SCAN force constants, by finite differences, in our DFT code, 15 runs (169 atoms): 118 to 162 s each on one H200.", "r²SCAN saddle search and single point, in our DFT code, 11 runs (169 atoms): 14 to 22 s each on one H200.", "HSE06 saddle search and single point, in our DFT code, 11 runs (169 atoms): 27 to 37 s each on one H200.", "the molecule H₂ in each method, in our DFT code (2 atoms): 149 s on 8 vCPUs (AMD EPYC).", "r²SCAN saddle search and single point, in our DFT code, 5 runs (169 atoms): 216 to 297 s each on 8 vCPUs (AMD EPYC, Intel Xeon).", "single points in HSE06, DD-PBE0, HISS, with the search for lower states, in our DFT code, 5 runs (169 atoms): 42 to 57 s each on one H100.", "HSE06 saddle search and single point, in our DFT code, 5 runs (169 atoms): 29 to 46 s each on one H100.", "the whole cell's rough r²SCAN force constants, by finite differences, in our DFT code, 5 runs (169 atoms): 124 to 146 s each on one H100."]}